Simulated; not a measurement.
{"formula": "Cs3RbCd2Br8", "space_group": "P-3m1", "property": "refractive index and optical absorption", "method": {"name": "r²SCAN+rVV10 by independent particles, moved to HSE06's gap, without excitons, local fields, phonons or spin–orbit coupling", "program": "dft", "known_error": "In our tests on 54 crystals with direct gaps over 1.2 eV, it missed the refractive index measured below the gap by 3% on average, while Abbe numbers were about a quarter too high, and absorption near the edge was often only half the measured."}, "notes": ["The onsets rest on HSE06's gap, which is too narrow in such halides, and leave out excitons, which lower a real edge and so take back part of that error. In our tests on five, that gap lay from 1.5 eV under the measured edge of absorption to 0.3 above it.", "The remaining notes are on the crystal's structure and ground state.", "The gap of a halide in r²SCAN+rVV10 is typically 25 to 35% too narrow, by our tests."], "caution": "Some of these results are doubtful; see the notes after them.", "structure": {"cell": {"a": 8.068, "c": 10.328}, "sites": [["Cs", "1a", 0, 0, 0], ["Cs", "2d", "1/3", "2/3", 0.3998], ["Rb", "1b", 0, 0, 0.5], ["Cd", "2d", "1/3", "2/3", 0.8246], ["Br", "2d", "1/3", "2/3", 0.0688], ["Br", "6i", 0.1683, 0.8317, 0.7064]], "relaxed_in": "r²SCAN+rVV10", "starting_structure": "a calculated one from the Alexandria database"}, "values": {"refractive_index_at_long_wavelengths": 1.68, "electronic_permittivity": 2.84, "refractive_index_at_589_nm": 1.72, "refractive_index_at_589_nm_by_polarisation": {"across c": 1.7, "along c": 1.76}, "birefringence_at_long_wavelengths": 0.056, "birefringence_at_589_nm": 0.061, "abbe_number": 31, "onset_of_direct_absorption_at_1_per_μm_eV": 4.7, "onset_above_band_gap_eV": 0.02, "onset_of_direct_absorption_at_10_per_μm_eV": 5.41, "direct_absorption_at_589_nm_per_μm": 0, "efficiency_of_an_ideal_solar_cell_0.5_μm_thick_by_direct_absorption_percent": 0.0}, "ground_state": {"method": "r²SCAN+rVV10", "program": "dft", "energy_above_hull_meV_per_atom": 86, "magnetic_order": "none"}, "notes_on_the_results": {"notes": ["Every transition is moved up by 0.65 eV, which makes the least direct gap 4.68 eV, as in HSE06. That is also its band gap.", "The transition across r²SCAN+rVV10's least direct gap, at Γ, is allowed: its Kane energy 2|p|²/m is 3.88 eV, as a mean over polarisations (5.8 across c and 0.00 along c). That is summed over the 2 transitions within about 0.03 eV of the lowest.", "Some polarisation reaches 1 per μm at 4.69 eV, and at 5.09 eV all of them do, a spread of 0.39 eV. By axis, it is first reached at 4.69 eV across c and 5.09 eV along c.", "Up to 12 eV, the mean ε₂, smoothed by 0.1 eV, has peaks of 1.8 at 6.3 eV, 3.0 at 7.2 eV and 4.0 at 7.9 eV.", "Spin–orbit coupling, which is left out, narrows the least direct gap by 0.17 eV, and may move the onsets by as much."]}, "run_times": {"this_property": ["HSE06 single point with band energies (14 atoms, 18 k-points, bands at 2 k-points): 33 s on 16 vCPUs (Intel Xeon).", "r²SCAN+rVV10 single point with independent-particle optics (14 atoms, 36 k-points, 163 bands, k·p interpolation between the k-points): 77 s on 4 vCPUs (Intel Xeon).", "r²SCAN+rVV10 single point with independent-particle optics (14 atoms, 36 k-points, 1 k-point for the optics, 44 empty bands): 50 s on 4 vCPUs (Intel Xeon).", "Together these used 17 vCPU-minutes."]}}